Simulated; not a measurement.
{"formula": "ScMgZrAl", "space_group": "F-43m", "property": "plasma frequency and Fermi velocity", "method": {"name": "r²SCAN", "program": "The DFT code and BoltzTraP2 26.3.1", "known_error": "In our tests on 28 metals, its plasma frequencies missed the measured ones by 13% in the median and were mostly too high, most of all in the magnets Fe and FeSn, at 1.7 and 2.6 times the measured."}, "notes": ["BoltzTraP2 interpolated the bands from 104 irreducible k-points. The sums over the Fermi surface are at 300 K, without spin–orbit coupling. The plasma frequency is Drude's, unscreened. All electrons are taken to have one mean free path λ, which isn't calculated. Correlations that make electrons heavier are left out."], "values": {"plasma_frequency_eV": 2.68, "rms_fermi_velocity_1e5_m_per_s": 2.98, "resistivity_times_mean_free_path_1e-16_ohm_m2": 22.7}, "structure": {"cell": {"a": 6.881}, "sites": [["Sc", "4a", 0, 0, 0], ["Mg", "4c", 0.25, 0.25, 0.25], ["Zr", "4b", 0.5, 0.5, 0.5], ["Al", "4d", 0.75, 0.75, 0.75]], "relaxed_in": "r²SCAN", "starting_structure": "a calculated one from the Alexandria database"}, "ground_state": {"method": "r²SCAN", "program": "dft", "energy_above_hull_meV_per_atom": 71, "magnetic_order": "none"}, "notes_on_the_results": {"notes": ["On their own k-mesh, these sums have 0.63 states per eV and atom at the Fermi level."]}, "run_times": {"this_property": ["r²SCAN single point with band energies, 3 runs (4 atoms, 8×8×8 k-mesh): from 6 s (bands at 45 k-points) to 9 s (bands at 320 k-points) on 4 vCPUs (AMD EPYC), summing to 22 s.", "BoltzTraP2, band interpolation and Boltzmann transport, 2 runs (4 atoms, 4 bands): 3 s (45 irreducible k-points) and 5 s (104 irreducible k-points) on 4 vCPUs (AMD EPYC).", "Together these used 2.0 vCPU-minutes."]}}